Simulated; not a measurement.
{"formula": "Be2Ge2AsP3", "space_group": "C2", "property": "point defect", "of": {"defect": "O on As's site"}, "method": {"name": "r²SCAN supercell at one k-point, searched from several starting structures in PBEsol, corrected for its size, and set against HSE06's band edges", "program": "VASP 6.6.1, with our DFT code for the band edges and the permittivity, and pydefect 0.10.1 for the correction", "known_error": "Twenty donors' levels were 0.15 eV from measured ones on average, but the seven deeper than 0.1 eV were 0.4 off and the worst 1.4; formation energies were 0.5 eV off for Schottky and Frenkel pairs, nearly all in halides, and a like calculation of neutral oxygen vacancies was 0.8 eV off."}, "notes": ["Charges from +1 to −3 were calculated, in a supercell of 48 atoms whose images lie 9.8 Å apart. There, at one mean-value k-point, away from Γ, VASP relaxed 20 defect structures with PBEsol, and then, with r²SCAN, the best at each charge that the defect held. A relaxation stops, often at its first step in the second functional, once it is predicted to gain under 4 meV more in the first or 8 meV in the second, and that gain is counted. One that runs out of steps may have up to 50 meV left. The size correction (after Kumagai and Oba) uses a static permittivity of 11.0 to 11.3 by axis.", "O₂ is taken as no richer than at 1000 K and 1 bar, and all else is at 0 K.", "Only the nearest neighbours are listed, so longer bonds may be left out."], "caution": "Some of these results are doubtful; see the notes after them.", "structure": {"cell": {"a": 11.739, "b": 5.235, "c": 5.241, "beta": 116.47}, "sites": [["Be", "4c", 0.1283, 0, 0.87], ["Ge", "4c", 0.1265, 0.513, 0.3815], ["As", "2a", 0, 0.2265, 0], ["P", "2b", 0, 0.7838, 0.5], ["P", "4c", 0.2499, 0.2571, 0.7739]], "relaxed_in": "r²SCAN", "starting_structure": "a calculated one from the Open Quantum Materials Database"}, "values": {"host_band_gap_eV": 1.48, "stable_charges": [1, 0, -1], "further_charges_may_be_stable": true, "transition_levels": [{"charges": "+1/0", "above_valence_band_eV": 0.35, "below_conduction_band_eV": 1.13}, {"charges": "0/-1", "above_valence_band_eV": 0.88, "below_conduction_band_eV": 0.6}], "formation_energy_with_fermi_level_at_valence_band_top_eV": {"+1": 3.46, "0": 3.81, "-1": 4.69}, "formation_energy_with_fermi_level_in_mid_gap_eV": 3.81, "growth_for_these_energies": {"favours_the_defect": "most", "chemical_potentials_from_elements_at_0_K_eV": {"O": -5.22, "As": -0.12}, "in_equilibrium_with": ["solid BeGeAs₂ from the Materials Project", "solid GeAs from the Materials Project", "solid BeO from the Materials Project"]}, "unpaired_electrons": {"+1": 0, "0": 1, "-1": 0}, "capture_of_a_carrier": {"charge_before": -1, "captures": "hole", "zero_phonon_line_eV": 0.88, "relaxation_energy_eV": 0.36, "mean_phonon_energy_meV": 34, "huang_rhys_factor": 10.7, "classical_barrier_to_nonradiative_capture_eV": 0.19, "emission_peak_if_radiative_eV": 0.52, "emission_width_at_300_K_eV": 0.34}}, "ground_state": {"method": "r²SCAN", "program": "our DFT code", "energy_above_hull_meV_per_atom": 4, "magnetic_order": "none"}, "notes_on_the_results": {"notes": ["Aligned by the mean electrostatic potential, HSE06's valence-band top lies 0.26 eV below r²SCAN's, and its conduction-band bottom 0.17 eV above r²SCAN's, whose gap is 1.04 eV with the supercell's settings. Unless it is said below, a deep level stays put while those edges move, so its depth changes by that edge's shift.", "At a charge of +1, it has 2 Be at 1.69 Å and 1 Ge at 2.00 Å, where As had 2 Be at 2.25 Å and 2 Ge at 2.41 Å (of which 1 Ge is now 2.93 Å away), and lies 0.3 Å off the site. At a charge of 0, with one unpaired electron and 50% of the atoms' spin on one Ge, it has 2 Be at 1.67 Å and 1 Ge at 1.97 Å, where As had 2 Be at 2.25 Å and 2 Ge at 2.41 Å (of which 1 Ge is now 2.90 Å away), and lies 0.5 Å off the site. At a charge of −1, it has 2 Be at 1.65 Å and 1 Ge at 1.95 Å, where As had 2 Be at 2.25 Å and 2 Ge at 2.41 Å (of which 1 Ge is now 2.88 Å away), and lies 0.7 Å off the site. At a charge of −2, with one unpaired electron and 44% of the atoms' spin on two Ge, it has 2 Be at 1.51 Å, where As had 2 Be at 2.25 Å and 2 Ge at 2.41 Å (of which 2 Ge are now 2.68 Å away), and lies 0.8 Å off the site.", "These energies put the crystal 4 meV per atom above its competing phases of other formulas, which is within the functional's error, so it is taken as level with them, which narrows the chemical potentials' range or fixes them.", "At a charge of −1 the defect can capture a hole from the valence-band top, which frees 0.88 eV. The atoms then move, by 2.7 amu^½ Å in mass-weighted distance, and give 0.36 eV to phonons, so the emission peaks at 0.52 eV. By the forces that set off that motion, the phonons' mean energy is 34 meV, and so the Huang–Rhys factor is 11. That makes the band 0.26 eV wide at half its height in the cold, and 0.34 eV at 300 K. The two states' parabolas cross 0.19 eV up, which is the classical barrier to capture without light. Any error in HSE06's gap passes into these energies. Stiff modes rule the phonons' mean energy, so the Huang–Rhys factor is a lower bound. In our tests in GaN, this method's emission peaks were 0.15 to 0.9 eV too low.", "At a charge of −2 the last electron lies on the host, is repelled by the defect, and is bound by less than the conduction-band bottom moves from r²SCAN to HSE06, so that charge isn't counted. Whether a charge more negative than −1 is stable isn't known, since that turns on an energy that this method can't give.", "These numbers aren't settled, and are only for information. With the Fermi level at the valence-band top, the formation energy came out at 6.14 eV at a charge of −2 and 7.95 eV at −3. Counted from the valence-band top, the runs put the level (−1/−2) at 1.45 eV.", "The remaining notes are on the crystal's structure and ground state.", "At its size, the gap in r²SCAN is typically 20 to 40% too narrow, by our tests, and can be under half the real one."]}, "run_times": {"this_property": ["Our DFT code, r²SCAN single point, 2 runs (8 atoms): 6 s (72 k-points) and 11 s (245 k-points) on 4 vCPUs (AMD EPYC).", "Our DFT code, HSE06 single point with band energies (8 atoms, 5×5×5 k-mesh, bands at 3 k-points): 60 s on 16 vCPUs (AMD EPYC).", "Our DFT code, r²SCAN single point with band energies (8 atoms, 128 k-points, bands at 4 k-points): 6 s on 4 vCPUs (AMD EPYC 9R45).", "Our DFT code, r²SCAN DFPT Γ-point phonons, permittivity and Born charges with their ground state (8 atoms, 147 k-points, 9×9×9 k-mesh for the density and further k-points of its own for the field's response): 51 s on 16 vCPUs (AMD EPYC).", "pydefect, finite-size charge corrections, 21 runs: 2 to 4 s each on 4 vCPUs, summing to 55 s.", "Its runs, timed or not, include those on the perfect crystal, and any on an element, but not those behind its hull of competing phases."]}}